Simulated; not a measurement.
{"formula": "Ba2Si", "space_group": "Pnma", "property": "Seebeck coefficient against doping and temperature", "of": {"carriers": "electrons"}, "method": {"name": "Boltzmann equation at a constant relaxation time, on HSE06's bands with spin–orbit coupling, as our own script fitted them to its levels and r²SCAN's", "program": "The DFT code and BoltzTraP2 26.3.1", "known_error": "In our tests on 16 doped crystals with gaps under 1 eV in r²SCAN, it missed 66 measured coefficients by 20 μV/K in the median, and nine in ten by under 70. Our checks add no k-points between the lines that a note describes, so a value can occasionally be off by several times what they show, above all where many bands cross near an edge, as in a supercell."}, "notes": ["The undoped values hang on the gap, and the coefficient above all on the assumption that electrons and holes have the same relaxation time. At 300 K they hold only for a perfect crystal, since a real one's defects can outnumber so few carriers.", "Each mass is that of one parabolic band with as many electrons and the same conductivity or Seebeck coefficient. Those are of the electrons alone, and count the undoped crystal's own among them.", "The values without an axis are for grains of all orientations side by side.", "While one sign of carrier conducts, the coefficient depends on how the relaxation time changes with energy, and not on its length. The second set of values has scattering in proportion to the density of states, which in doped crystals missed measurements by more, nearly always falling short, and sometimes had the wrong sign.", "Doping only moves the Fermi level in the static crystal's bands, which is crude at 10²¹ per cm³. Phonon drag and polarons are left out, and whether the crystal can be so doped or so heated isn't calculated."], "caution": "The crystal's structure or ground state is in some doubt; see the notes after the results.", "values": {"net_doping_per_cm3": [1e+18, 1e+19, 1e+20, 1e+21], "seebeck_coefficient_microvolt_per_K": {"300 K": [-351, -169, -57, null], "600 K": [-182, -254, -110, null], "900 K": [-65, -186, -160, -86]}, "seebeck_coefficient_with_scattering_by_density_of_states_microvolt_per_K": {"300 K": [-295, -116, -19, null], "600 K": [-232, -190, -48, null], "900 K": [-136, -173, -80, 24]}, "seebeck_coefficient_by_axis_microvolt_per_K": {"a": {"300 K": [-344, -162, -49, null], "600 K": [-265, -247, -102, null], "900 K": [-127, -215, -161, -125]}, "b": {"300 K": [-348, -166, -53, null], "600 K": [-115, -245, -103, null], "900 K": [-7, -144, -144, -51]}, "c": {"300 K": [-373, -192, -72, null], "600 K": [-233, -286, -132, null], "900 K": [null, -231, -182, null]}}, "conductivity_over_relaxation_time_1e18_per_ohm_m_s": {"300 K": [0.083, 0.78, 5.7, null], "600 K": [0.15, 0.67, 5.3, null], "900 K": [0.68, 0.89, 4.9, 28]}, "conductivity_over_relaxation_time_by_axis_1e18_per_ohm_m_s": {"a": {"300 K": [0.088, 0.81, 5.1, null], "600 K": [0.13, 0.65, 4.7, null], "900 K": [0.55, 0.79, 4.3, 30]}, "b": {"300 K": [0.12, 1.1, 7.7, null], "600 K": [0.23, 0.94, 7.1, null], "900 K": [1.0, 1.3, 6.3, 27]}, "c": {"300 K": [0.041, 0.41, 4.3, null], "600 K": [0.088, 0.43, 4.2, null], "900 K": [0.45, 0.63, 4.0, 27]}}, "undoped_seebeck_coefficient_microvolt_per_K": {"300 K": -72, "600 K": -29, "900 K": -44}, "undoped_seebeck_coefficient_with_scattering_by_density_of_states_microvolt_per_K": {"300 K": -309, "600 K": -155, "900 K": -128}, "undoped_seebeck_coefficient_by_axis_microvolt_per_K": {"a": {"300 K": -352, "600 K": -161, "900 K": -110}, "b": {"300 K": 70, "600 K": 51, "900 K": 13}, "c": {"300 K": -128, "600 K": -82, "900 K": null}}, "undoped_conductivity_over_relaxation_time_1e18_per_ohm_m_s": {"300 K": 0.0021, "600 K": 0.13, "900 K": 0.66}, "undoped_conductivity_over_relaxation_time_by_axis_1e18_per_ohm_m_s": {"a": {"300 K": 0.0017, "600 K": 0.1, "900 K": 0.53}, "b": {"300 K": 0.0037, "600 K": 0.21, "900 K": 1.0}, "c": {"300 K": 0.00097, "600 K": 0.073, "900 K": 0.44}}, "undoped_carriers_of_each_sign_per_cm3": {"300 K": 1.4e+16, "600 K": 1.1e+18, "900 K": 7.2e+18}, "fermi_level_above_the_conduction_band_bottom_eV": {"300 K": [-0.04, 0.03, 0.18, null], "600 K": [-0.12, -0.02, 0.16, null], "900 K": [-0.12, -0.07, 0.13, 0.48]}, "conductivity_mass_in_electron_masses": {"300 K": [0.34, 0.36, 0.49, null], "600 K": [0.41, 0.43, 0.53, null], "900 K": [0.5, 0.5, 0.58, 1.0]}, "seebeck_mass_in_electron_masses": {"300 K": [0.33, 0.34, 0.41, null], "600 K": [0.37, 0.38, 0.44, null], "900 K": [0.43, 0.43, 0.49, 1.0]}, "highest_power_factor_over_relaxation_time_1e10_W_per_m_K2_s": {"300 K": 2.3, "600 K": 9.8, "900 K": 21}, "doping_at_that_power_factor_per_cm3": {"300 K": 2e+19, "600 K": 9e+20, "900 K": 1e+21}, "seebeck_coefficient_at_that_power_factor_microvolt_per_K": {"300 K": -132, "600 K": -60, "900 K": -86}, "with_a_coefficient_of_at_least_100_microvolt_per_K": {"highest_power_factor_over_relaxation_time_1e10_W_per_m_K2_s": {"600 K": 6.5, "900 K": 16}, "doping_at_that_power_factor_per_cm3": {"600 K": 8e+19, "900 K": 4e+20}, "seebeck_coefficient_at_that_power_factor_microvolt_per_K": {"600 K": -122, "900 K": -100}}, "gap_of_these_bands_eV": 0.32}, "structure": {"cell": {"a": 8.465, "b": 5.411, "c": 10.121}, "sites": [["Ba", "4c", 0.0189, 0.25, 0.1715], ["Ba", "4c", 0.1464, 0.25, 0.5835], ["Si", "4c", 0.2492, 0.25, 0.9003]], "relaxed_in": "r²SCAN", "starting_structure": "a calculated one from the Materials Project"}, "ground_state": {"method": "r²SCAN", "program": "dft", "energy_above_hull_meV_per_atom": 0, "magnetic_order": "none"}, "notes_on_the_results": {"notes": ["The bands are r²SCAN's, corrected by a fit to HSE06's own levels at 36 k-points. Near the edges the fit misses a point that is left out of it by about 8 meV, on average.", "The bands have a gap of 0.32 eV, against a gap of 0.16 eV in r²SCAN with spin–orbit coupling. HSE06 was made self-consistent on a thin k-mesh, which can widen a narrow gap by about 0.05 eV.", "Within 0.3 eV of their bottom, the conduction bands have minima at Γ (one valley).", "The sums count the calculated bands' states within 1.2 eV of the band edges, with BoltzTraP2's limit on the Fermi function's argument (fd._FD_XMAX) set to 60. For the second set, our script finds the mean squared velocity at each energy in bins of 0.005 meV, on up to eight randomly shifted k-meshes.", "BoltzTraP2 interpolated the bands from 286 k-points that symmetry leaves distinct, and misses further points near the edges by about 2 meV. The crystal's lattice planes lie up to 10.1 Å apart, so each k-point near a band edge was put on a line of 12 across the zone, at right angles to those planes. As a check, the sums were repeated with lines of half as many, and with a Fourier series that is smoother from one line to the next, each time with other random shifts. That changes the given tables of Seebeck coefficients and conductivities by 5% or less, with a coefficient's size taken as at least 86 μV/K and at most 500. Any that it changes by over 5%, or doesn't give, is null, as is an axis's coefficient wherever its conductivity is. So is any mass or power factor that rests on one, or itself changes by over 10%, or whose best doping isn't settled.", "The undoped crystal's own electrons and holes change the coefficient by 10 μV/K or more up to 10¹⁸ per cm³ at 600 K and up to 10¹⁹ at 900 K, and the second set's often at heavier doping and lower temperature too. Those values hang on the gap, and on giving electrons and holes the same relaxation time.", "A Seebeck coefficient is also null where the Fermi level would lie over 0.5 eV beyond the gap, which wasn't calculated.", "The highest power factor is sought among the dopings of 10¹⁷ to 10²¹ per cm³ that give the coefficient the carriers' own sign, and leave the Fermi level within 0.5 eV of the gap. At 600 and 900 K it is still rising at one of those limits. At 600 and 900 K its coefficient is under 100 μV/K in size, so the carriers' own conduction of heat would leave a poor thermoelectric.", "The remaining notes are on the crystal's structure and ground state.", "In r²SCAN, a gap as narrow as this crystal's is often half the real one, or less."]}, "run_times": {"this_property": ["r²SCAN+SOC single point with band energies, 8 runs (12 atoms, 54 k-points): from 15 s (bands at 9 k-points) to 3.6 min (bands at 90 k-points) on 16 vCPUs, summing to 7.0 min.", "Gaussian-process model of a hybrid's correction to the bands, 3 runs: 1 to 2 s each on 4 vCPUs (AMD EPYC), summing to 4 s.", "HSE06+SOC single point with band energies, 2 runs (12 atoms, 12 k-points, light settings): 3.2 min (bands at 12 k-points) and 6.1 min (bands at 18 k-points) on 16 vCPUs (AMD EPYC).", "BoltzTraP2, band interpolation and Boltzmann transport, 3 runs (12 atoms, 17 bands): from 10 s to 17 s (both of those: 286 irreducible k-points) on 4 vCPUs (AMD EPYC), summing to 38 s.", "BoltzTraP2, band interpolation and search for valleys (12 atoms, 17 bands, 113 irreducible k-points): 3 s on 4 vCPUs (AMD EPYC).", "Together these used 4.4 vCPU-hours."]}}